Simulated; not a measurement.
{"formula": "Ca2N", "space_group": "R-3m", "property": "relaxed structure and ground state", "method": {"name": "r²SCAN", "program": "VASP 6.6.1", "in_general": "The crystal is relaxed with density functional theory in VASP, a plane-wave PAW code, using r²SCAN, a meta-GGA functional, with spin. DFT starts from a learned potential's guess (PET-MAD or PET-OMat) where that lies near the starting structure, and from the starting structure too where the guess goes far. A few collinear magnetic orders are tried wherever a moment survives, and the relaxation keeps the starting symmetry unless such an order lowers it. All this is at 0 K, for perfectly ordered crystals, without zero-point energy, spin–orbit coupling, a Hubbard U or long-range dispersion forces. VASP gives the energies, forces and stresses, and our own optimiser moves the atoms and the cell, with the stress corrected for the finite cutoff."}, "structure": {"cell": {"a": 3.589, "c": 19.301}, "sites": [["Ca", "6c", 0, 0, 0.2689], ["N", "3a", 0, 0, 0]], "relaxed_in": "r²SCAN", "starting_structure": "a measured one from the Crystallography Open Database", "before_relaxation": {"space_group": "R-3m", "cell": {"a": 3.627, "c": 18.972}, "sites": [["Ca", "6c", 0, 0, 0.2663], ["N", "3a", 0, 0, 0]]}}, "values": {"volume_Å3_per_atom": 23.92, "density_g_per_cm3": 2.18, "formation_energy_eV_per_atom": -0.902, "cohesive_energy_eV_per_atom": 3.89, "band_gap_eV": 0.0, "magnetic_order": "none"}, "measured": ["Measured at 298 K: a = 3.627 Å and c = 18.972 Å (Baker et al., Acta Crystallographica E, 2001; COD 2200084). The relaxed volume is 0.4% smaller. In the measured cell, the relaxed fractional coordinates put every atom within 0.05 Å of its measured place."], "notes_on_the_results": {"notes": ["Relaxed Ca₂N: space group R-3m, 3 atoms in the primitive cell, 23.92 Å³ per atom, 2.18 g/cm³", "Neighbours: Ca has 3 N at 2.42 Å [CaN₃, with angles of 96°]. N has 6 Ca at 2.42 Å [NCa₆ octahedron, angles 84 to 96°]. The shortest Ca–Ca distance is 3.24 Å.", "The strongest bonds, judged by their lengths, form layers, and the shortest contact between those is Ca–Ca at 4.46 Å.", "Formation energy: −0.902 eV per atom, from fcc Ca (space group Fm-3m) and N₂ molecules.", "Magnetism: no moments survive from a start with parallel spins. The first, coarse run had moments, which died in the relaxation.", "Band gap (r²SCAN): none, so it is a metal. The density of states at the Fermi level, averaged over about 0.1 eV, is 0.26 per eV per atom."]}, "run_times": {"this_calculation": ["VASP, r²SCAN single point (3 atoms, 64 k-points, spin-polarised, light settings): 26 s on 4 vCPUs (Intel Xeon).", "The learned potential PET-OMat, finite-difference Hessian to precondition DFT's relaxation, 2 runs (3 atoms): 9 to 11 s each on 4 vCPUs (AMD EPYC).", "VASP, r²SCAN relaxation (3 atoms, 338 k-points, spin-polarised, 5 steps): 5.0 min on 4 vCPUs (Intel Xeon).", "VASP, r²SCAN relaxation (3 atoms, 1,728 k-points, 3 steps): 2.2 min on 16 vCPUs (Intel Xeon).", "VASP, r²SCAN single point with band energies (3 atoms, 722 k-points, bands at 180 k-points): 86 s on 4 vCPUs (Intel Xeon).", "Together these used 64 vCPU-minutes."]}}